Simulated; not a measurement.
{"formula": "AlAsO4", "space_group": "Cmcm", "property": "Bader charges", "method": {"name": "r²SCAN, with Bader's analysis of the density", "program": "our DFT code", "known_error": "In our tests on over 100 crystals, our DFT code's and VASP's mean charges of an element differed by 0.01 e in the median, and by about 0.3 e at most, in perchlorates, where our DFT code's match a calculation with all the electrons."}, "notes": ["Sites are numbered by element in the order of the structure's list, and are given only where an element's atoms differ by 0.05 e or more.", "A Bader charge is not an oxidation state: in a salt it's usually smaller, and in an alloy it also counts how the atoms share the space.", "Our own script averages the atoms' charges, and gives any maximum of the density on a bond between two like atoms of a non-metal or metalloid to those atoms.", "The remaining notes are on the crystal's structure and ground state.", "The gap in r²SCAN is typically 20 to 30% too narrow, by our tests."], "caution": "The crystal's structure or ground state is in some doubt; see the notes after the results.", "values": {"mean_charges_e": {"Al": 2.6, "As": 2.89, "O": -1.37}, "charges_of_unlike_sites_e": {"O1": -1.33, "O2": -1.42}, "mean_basin_volumes_Å3": {"Al": 3.3, "As": 7.3, "O": 13.0}}, "structure": {"cell": {"a": 5.304, "b": 7.875, "c": 6.011}, "sites": [["Al", "4a", 0, 0, 0], ["As", "4c", 0, 0.3466, 0.25], ["O", "8f", 0, 0.2307, 0.0207], ["O", "8g", 0.2407, 0.9792, 0.25]], "relaxed_in": "r²SCAN", "starting_structure": "a calculated one from the Alexandria database"}, "ground_state": {"method": "r²SCAN", "program": "our DFT code", "energy_above_hull_meV_per_atom": 34, "magnetic_order": "none"}, "notes_on_the_results": {"notes": ["The remaining notes are on the crystal's structure and ground state.", "The crystal lies 34 meV per atom above another structure of this formula, a measured one (COD 9008401) in space group P3_221."]}, "run_times": {"this_property": ["Our DFT code, r²SCAN single point with Bader charges (12 atoms, 320 k-points): 12 s on 4 vCPUs (AMD EPYC)."]}}